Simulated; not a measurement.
{"material": "amorphous In₆₇Si₁₅Sn₁₀Zn₈ oxide", "nominal_atomic_percent": {"In": 25.92, "O": 61.32, "Si": 5.8, "Sn": 3.87, "Zn": 3.09}, "how_its_cells_were_made": "The learned potential PET-MAD-S 1.6 cooled 6 melts of about 100 atoms (starting temperature 3200 to 3400 K) at 70 to 76 K/ps, with its pressure corrected to DFT's, to 45% of their starting temperature, and then to 300 K in a few ps. VASP, in r²SCAN+rVV10 without spin, then relaxed each glass's atoms and volume at 0 K. Springs kept the hot anions from pairing. So fast a quench leaves more disorder than a real glass has, and the composition may really crystallise or unmix.", "cells": 6, "density": {"method": "The volume that VASP's r²SCAN+rVV10 gave after the learned potential's quench.", "known_error": "It was 4% from the measured density (root mean square) in 45 oxide glasses and dense films.", "g_per_cm3": 6.15}, "thermal_conductivity": {"method": "Calculated by the harmonic theory of Allen and Feldman, in r²SCAN+rVV10 without spin, by our plane-wave PAW DFT code. That relaxed each cell's atoms again at its volume, to 0.003 eV/Å, and found its force constants by perturbation theory, at 500 eV and Γ. They were interpolated to 4×4×4 wavevectors, with the long-ranged forces of the Born charges. A mode's diffusivity sums its couplings to the others by the heat flux, and we gave that sum's delta function a Gaussian's standard deviation of 1 to 1.1 meV, which is four spacings of the lower half of the modes. The modes have Bose–Einstein statistics, and the structure is frozen at every temperature. Anharmonicity, the long free paths of sound waves, any electrons' heat and a film's interfaces are left out.", "known_error": "It usually reads low, and it failed its check on films. For about 55 bulk oxide glasses at room temperature, it gave a median 0.8 of the measured value, and 0.65 to 1.1 for eight in ten. About a quarter of those were measured as diffusivities, which we multiplied by our own heat capacities. For 19 oxide and nitride films the median was 0.8 too, but that range was 0.5 to 1.6, and it predicted the changes between one laboratory's films no better than assuming none. In–Zn and In–Ga–Zn oxides read 0.45 to 0.75, and no oxide of Hf or Zr could be checked. Other temperatures are nearly unchecked, and the cold values can be much lower still, as Si₃N₄'s was at 100 K.", "numerical_tests": "In tests on three to fourteen oxide cells each, other k-points, a higher cutoff or HSE06 moved the value at 300 K by under 2%. Twice the atoms moved Al₂O₃'s by 2%, and SiO₂'s by −1 ± 8%. VASP's force constants, with our own sum, agreed within 3% in two cells.", "cautions": ["Some of these results are doubtful; see the notes after them."], "at_300_k_w_per_m_k": 0.713, "its_standard_error_over_the_cells": 0.01, "by_cell_at_300_k_w_per_m_k": {"1": 0.685, "2": 0.732, "3": 0.748, "4": 0.729, "5": 0.729, "6": 0.653}, "thermal_diffusivity_at_300_k_mm2_per_s": 0.294, "by_temperature_w_per_m_k": {"100 K": 0.41, "150 K": 0.534, "200 K": 0.617, "250 K": 0.674, "300 K": 0.713, "400 K": 0.76, "500 K": 0.786, "600 K": 0.802}, "notes_on_the_results": {"cautions": ["In cell 6, the Bragg reflections are near or over our limit for a glass, so there may be some crystalline order.", "In cell 5, some interpolated modes away from Γ are imaginary, and are left out."]}}, "minimum_thermal_conductivity": {"method": "Cahill and Pohl's formula, for comparison, with the speeds of sound from Voigt's averages of VASP's r²SCAN+rVV10 elastic constants. For those a learned potential proposed how the ions follow a strain.", "known_error": "For about 75 oxides and nitrides, the value at 300 K was a median 1.0 times the measured one, and 0.7 to 1.6 for eight in ten. Such cells' Young's moduli average about a fifth under the measured ones, so the speeds are probably a tenth low.", "longitudinal_and_transverse_speeds_km_per_s": [5.14, 2.58], "at_300_k_w_per_m_k": 0.93, "at_high_temperature_w_per_m_k": 1.0}, "thermodynamics": {"method": "Our harmonic sums over the same r²SCAN+rVV10 modes of our DFT code, at constant volume.", "known_error": "They weren't checked against measurements. They leave out anharmonicity, expansion, the glass transition and the configurational entropy.", "heat_capacity_j_per_g_k": {"100 K": 0.175, "150 K": 0.254, "200 K": 0.315, "250 K": 0.361, "300 K": 0.394, "400 K": 0.438, "500 K": 0.464, "600 K": 0.479}, "vibrational_entropy_at_300_k_j_per_k_and_mole_of_atoms": 20.8, "zero_point_energy_mev_per_atom": 68.3}, "vibrations": {"method": "Our sums over the same harmonic r²SCAN+rVV10 modes and Allen–Feldman diffusivities of our DFT code, with the cells pooled. A participation ratio is 1 where all atoms share a mode's energy equally.", "known_error": "They weren't checked against measurements. In four cells of various glasses, VASP's wavenumbers agreed within about 5 cm⁻¹ (root mean square). So small a cell describes the lowest band poorly, and overstates a localised mode's participation ratio.", "columns": ["per cent of the modes", "their mean diffusivity in mm²/s", "per cent of the conductivity at 300 K", "their mean participation ratio at Γ", "per cent of the infrared intensity at Γ, by the Born charges of every cell"], "by_wavenumber_per_cm": {"0 to 100": [10.7, 0.517, 24.7, 0.24, 1.4], "100 to 200": [20.8, 0.381, 34.2, 0.33, 6.5], "200 to 300": [15.6, 0.237, 14.9, 0.36, 11.8], "300 to 400": [12.1, 0.198, 8.6, 0.27, 15.8], "400 to 500": [12.6, 0.224, 8.7, 0.27, 20.9], "500 to 600": [12.0, 0.207, 6.5, 0.24, 14.5], "600 to 700": [7.3, 0.117, 1.9, 0.12, 6.5], "700 to 800": [2.0, 0.041, 0.1, 0.05, 2.2], "800 to 900": [2.9, 0.049, 0.2, 0.05, 7.6], "900 to 1000": [3.0, 0.079, 0.2, 0.06, 8.9], "1000 to 1100": [1.0, 0.066, 0.1, 0.04, 3.6], "1100 to 1200": [0.1, 0.013, 0.0, 0.02, 0.2]}}, "dielectric_response": {"method": "Perturbation theory in r²SCAN+rVV10 by our DFT code, on a shifted 2×2×2 mesh, with the ions' part from the harmonic modes at Γ. One soft mode can dominate that part in a cell, so these are medians over every cell.", "known_error": "These weren't themselves checked against measurements. In 356 oxide cells both constants were a median 2% above those of a method in VASP, whose static constant erred by about 25% against measured oxides. That one was 1.6 to 1.8 times too high for five of nine films with much La or Zr, and only 0.4 to 0.6 of the four highest measured constants, those of Nb₂O₅, SrTa₂O₆, LaLuO₃ and a bismuth borate.", "electronic_dielectric_constant": 4.05, "static_dielectric_constant": 13.5, "mean_born_charges_e": {"In": 3.26, "O": -2.05, "Si": 3.28, "Sn": 3.96, "Zn": 2.16}}, "run_times": ["r²SCAN+rVV10 relaxation, perturbation theory with a field and Allen–Feldman sums in our DFT code, 6 runs (98 to 101 atoms): 515 to 720 s each on 16 vCPUs (AMD EPYC, Intel Xeon)."]}